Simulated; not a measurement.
{"formula": "Bi2Mo3O12", "space_group": "P2_1/c", "property": "the electronic and static permittivities, Born charges and optical vibrations at Γ", "method": {"name": "the dielectric response, starting from the crystal as relaxed in BLYP", "program": "our DFT code", "run_in": "BLYP", "as_run": ["Our DFT code calculated the response to a field and the vibrations at Γ by perturbation theory in BLYP, for the relaxed crystal."], "by_quantity": ["birefringence: BLYP, of the electrons alone, at long wavelengths; in size", "refractive index: BLYP, of the electrons alone, at long wavelengths"], "in_general": "Perturbation theory gives the electronic permittivity and, except in most magnets, the Born charges. Where it can't take the ground state's functional, another stands in. Harmonic vibrations give the ions' part. Against measurements, r²SCAN's electronic permittivity was typically 5% off (HSE06's 2%), at worst 31% high or 66% low, and the top frequency 3%. Across 120 crystals, r²SCAN's static permittivity was typically 4% off below 20, and 21% above. Our DFT code gives the electrons' response and force constants. A repeat uses VASP. Our own scripts take slopes where runs give only forces or Berry phases, impose symmetry and sum rules, find the modes, and apply Gonze and Lee's formulas."}, "notes": ["Our DFT code calculated the response to a field and the vibrations at Γ by perturbation theory in BLYP, for the relaxed crystal."], "caution": "Some of these results are doubtful; see the notes after them.", "values": {"electronic_permittivity": 4.71, "static_permittivity": null, "refractive_index": 2.17, "birefringence": 0.122, "lowest_optical_vibration_at_Γ_in_cm⁻¹": 19, "highest_vibration_at_Γ_without_the_longitudinal_shift_in_cm⁻¹": 939, "highest_vibration_at_Γ_with_the_longitudinal_shift_in_cm⁻¹": 941}, "structure": {"cell": {"a": 7.705, "b": 12.57, "c": 12.047, "beta": 108.02}, "sites": [["Bi", "4e", 0.1001, 0.1326, 0.4194], ["Bi", "4e", 0.2721, 0.6404, 0.7321], ["Mo", "4e", 0.0722, 0.6475, 0.409], ["Mo", "4e", 0.2331, 0.1118, 0.765], ["Mo", "4e", 0.4161, 0.6166, 0.0885], ["O", "4e", 0.0707, 0.199, 0.8085], ["O", "4e", 0.0541, 0.0738, 0.221], ["O", "4e", 0.0911, 0.235, 0.0628], ["O", "4e", 0.1672, 0.577, 0.5456], ["O", "4e", 0.1182, 0.0472, 0.6277], ["O", "4e", 0.2465, 0.6998, 0.1314], ["O", "4e", 0.2431, 0.7288, 0.3816], ["O", "4e", 0.2916, 0.541, 0.9646], ["O", "4e", 0.299, 0.0141, 0.8693], ["O", "4e", 0.4001, 0.1812, 0.4484], ["O", "4e", 0.4814, 0.0292, 0.2974], ["O", "4e", 0.4362, 0.1822, 0.758]], "relaxed_in": "BLYP", "starting_structure": "a calculated one from the Materials Project"}, "notes_on_the_results": {"notes": ["Electronic permittivity ε∞, with the ions held: 4.42 along b, and from 4.75 to 4.95 in the plane of a and c, with a mean of 4.71. Well below the gap and above the vibrations, the mean gives a refractive index of 2.170, and the birefringence is 0.122.", "Born charges in e, as means over directions, with their range over an element's sites: Bi +5.34 to +5.55, Mo +4.52 to +4.83, O −2.61 to −1.17.", "The static permittivity is too unsure to count as a result. A polar vibration, at 19 cm⁻¹, is too near zero to tell whether the crystal would distort, since for such a vibration a real frequency under 20 cm⁻¹ can't be told from an imaginary one. As calculated, the static permittivity would be 34.8 along b, and from 28.4 to 91.6 in the plane of a and c, with a mean of 51.6. The polar vibrations' mean frequency, weighted by what each adds and taken over inverse squares, is only roughly 27 cm⁻¹.", "Optical vibrations at Γ, without the longitudinal shift, run from 19 to 939 cm⁻¹, and number 201. The lowest one's kinetic energy is 80% Bi and 12% O, and the highest one's 87% O and 13% Mo. With the field that a long polar wave brings, the highest frequency in any direction is 941 cm⁻¹."], "on_the_method": {"caveats": ["The static permittivity is too unsure to count as a result. A polar vibration, at 19 cm⁻¹, is too near zero to tell whether the crystal would distort, since for such a vibration a real frequency under 20 cm⁻¹ can't be told from an imaginary one."]}}, "run_times": {"this_calculation": ["Our DFT code, BLYP DFPT Γ-point phonons, permittivity and Born charges with their ground state (68 atoms, 20 k-points, further k-points of its own for the field's response): 9.2 min on 16 vCPUs (AMD EPYC)."]}}